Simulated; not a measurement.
{"formula": "NaLiZnS2", "space_group": "P3m1", "property": "spin–orbit splittings at the band edges", "method": {"name": "r²SCAN with spin–orbit coupling", "program": "dft", "known_error": "In our tests on 11 semiconductors with no atom heavier than tellurium, r²SCAN's split-off energies were typically 5% under the measured ones (in Carrier and Wei, arXiv:cond-mat/0403409), while its gaps are usually too narrow, and its spin splittings have had only one test against measurement (Sakano et al., arXiv:1205.3005)."}, "notes": ["The bands, and so the gap, were made self-consistent with spin–orbit coupling, with no atom moved.", "The remaining notes are on the crystal's structure and ground state.", "The gap in r²SCAN is typically 20 to 30% too narrow, by our tests."], "values": {"r²SCAN_gap_without_the_coupling_eV": 2.47, "r²SCAN_gap_with_the_coupling_eV": 2.45, "valence_top_at": "Γ", "conduction_bottom_at": "Γ", "valence_spin_splitting_meV": 0, "valence_spin_splitting_coefficient_α_eV_Å": "under 0.05", "conduction_spin_splitting_meV": 0, "conduction_spin_splitting_coefficient_α_eV_Å": "under 0.05"}, "measured": ["Measured on NaLiZnS2 (alloy, P-3m1): band gap 3.41 eV (UV-Vis transmission)."], "structure": {"cell": {"a": 3.944, "c": 6.753}, "sites": [["Na", "1a", 0, 0, 0], ["Li", "1b", "1/3", "2/3", 0.3314], ["Zn", "1c", "2/3", "1/3", 0.5883], ["S", "1b", "1/3", "2/3", 0.7103], ["S", "1c", "2/3", "1/3", 0.2469]], "relaxed_in": "r²SCAN", "starting_structure": "a calculated one from the Materials Project"}, "ground_state": {"method": "r²SCAN", "program": "dft", "energy_above_hull_meV_per_atom": 0, "magnetic_order": "none"}, "notes_on_the_results": {"notes": ["Without the coupling, the valence edge at Γ has three levels within 268 meV. With it, the second pair of levels there lies 50 meV lower than the first, and the third 297 meV lower. The closest fit to one threefold level has a split-off energy of 70 meV. That doesn't count as a value, since unrelated levels can fit an energy so far under their spread by chance.", "Without the coupling, the conduction edge isn't a threefold level that lies clear of the other bands, so it gets no split-off energy.", "Spins at the valence edge: the band's two branches lie within 1 meV of each other. Near Γ they have no splitting that is linear in k, or one with a coefficient under 0.05 eV Å. The fit gives about 0.005, which is too small to be resolved here.", "Spins at the conduction edge: the band's two branches lie within 1 meV of each other. Near Γ they have no splitting that is linear in k, or one with a coefficient under 0.05 eV Å. The fit gives about 0.015, which is too small to be resolved here."]}, "run_times": {"this_property": ["r²SCAN+SOC single point with band energies (5 atoms, 144 k-points, with a search for the band edges over many further k-points): 10 s on 16 vCPUs (Intel Xeon)."]}}